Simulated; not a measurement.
{"formula": "V2GaC", "space_group": "P6_3/mmc", "property": "surface energy and work function", "of": {"face": "(1 0 -1 1)", "termination": "half a plane of C, with Ga at 0.21 Å beneath it as cut"}, "method": {"name": "r²SCAN on a slab", "program": "dft", "known_error": "In our r²SCAN tests, work functions were 0.2 eV too low on average and up to 0.7 (37 faces of 16 crystals), and five elements' mean surface energies within 21% of measurement; compounds' are untested."}, "notes": ["The surface stress is rough: in our test on one face of a metal, it went from 0.8 to 1.9 N/m with the mesh and the thickness.", "The cut leaves half of one plane on each side, and a face that ends in a whole plane can have very different values.", "The cut breaks 28.9 V–V (2.77 to 2.92 Å), 13.2 V–C (2.01 Å), 10.5 Ga–Ga (2.92 Å) and 10.5 V–Ga (2.69 Å) bonds per nm², for the two new faces together.", "The slab is bare and stoichiometric. A learned potential (PET-OMat) chose its cut and starting positions, from which r²SCAN relaxed it. A reconstruction may have been missed, and no other thickness was tried."], "structure": {"cell": {"a": 2.917, "c": 12.777}, "sites": [["V", "4f", "1/3", "2/3", 0.586], ["Ga", "2c", "1/3", "2/3", 0.25], ["C", "2a", 0, 0, 0]], "relaxed_in": "r²SCAN", "starting_structure": "a calculated one from the Materials Project", "slab": {"atoms": 80, "thickness_A": 12.4, "surface_cell": {"a": 5.83, "b": 13.11, "gamma": 83.6}}}, "values": {"surface_energy_J_per_m2": 2.42, "work_function_eV": 4.52, "tensile_surface_stress_averaged_over_directions_N_per_m": 1.5, "outer_atoms_move_out_from_slab_middle_A": {"C": -0.17}}, "ground_state": {"method": "r²SCAN", "program": "dft", "energy_above_hull_meV_per_atom": 0, "magnetic_order": "none"}, "notes_on_the_results": {"notes": ["Another cut of this face gives 2.51 J/m², as the mean of its two sides."]}, "run_times": {"this_property": ["The learned potential PET-OMat, first guess at the structure, which DFT may not use (8 atoms): 13 s on 4 vCPUs (AMD EPYC).", "The learned potential PET-OMat, screening and relaxations of candidate slabs, 3 runs (at most 112 atoms): from 87 s (1 face) to 3.4 min (13 faces) on 16 vCPUs (AMD EPYC), summing to 6.8 min.", "r²SCAN relaxation in a fixed cell (8 atoms, 169 k-points, cell with vacuum, 4 steps): 54 s on 4 vCPUs (Intel Xeon).", "r²SCAN relaxation in a fixed cell, 4 runs (cell with vacuum): from 2.2 min to 9.9 min (both of those: 40 atoms, 39 k-points, 4 steps) on 16 vCPUs, summing to 29 min.", "r²SCAN single point, 4 runs (8 atoms): from 25 s (361 k-points, cell with vacuum) to 4.0 min (2,565 k-points) on 4 vCPUs (Intel Xeon), summing to 7.0 min.", "r²SCAN single point, 6 runs: from 37 s (16 atoms, 1,300 k-points) to 12 min (80 atoms, 50 k-points, cell with vacuum) on 16 vCPUs, summing to 20 min.", "Together these used 15 vCPU-hours.", "These runs were for 5 cuts of its faces together."]}}